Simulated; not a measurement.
{"formula": "CeCuSn", "space_group": "P6_3mc", "property": "Mössbauer parameters", "of": {"nucleus": "119Sn"}, "method": {"name": "r²SCAN", "program": "dft", "known_error": "In our tests its isomer shifts missed 27 measured ones by 0.12 mm/s on average, and its splittings were typically a quarter off, and too large for tin(II)."}, "notes": ["The parameters are for atoms at rest. Velocities are for the γ ray of 23.87 keV. The splitting has the sign of eQVzz, for the excited level's tabulated quadrupole moment Q of −132 mb (Stone, IAEA, INDC(NDS)-0833, 2021).", "The hyperfine field rests on the calculated magnetic order, leaves out its orbital and dipolar parts, and isn't given as a value. At Sb in Pd₂MnSb it was 15% too large (Phys. Rev. C 13, OSTI 7362589).", "The isomer shift is against CaSnO₃ or SnO₂, from the density at the nucleus by a straight line that is fitted to the measured shifts of 27 sites. How well it ranks similar crystals hasn't been tested.", "Spin–orbit coupling is left out, which can move the gradients at and beside Ce and Sn. In our tests it moved some heavy elements' by next to nothing, and Bi's in Bi₂Se₃ by over half.", "The gradients are those of the magnetic state, whose order, uneven filling of the orbitals or slight distortion can give a site a gradient or an asymmetry that the structure's symmetry forbids.", "The remaining notes are on the crystal's structure and ground state.", "r²SCAN leaves the 4f electron of trivalent Ce at the Fermi level, which can make an insulator a metal. A partly filled 4f shell has several states in r²SCAN, and a calculation can end in one that is up to 0.1 eV per atom above the lowest.", "r²SCAN can give a metal moments that are too large, or that the real one lacks, and can choose the wrong order."], "structure": {"cell": {"a": 4.594, "c": 7.778}, "sites": [["Ce", "2a", 0, 0, 0], ["Cu", "2b", "1/3", "2/3", 0.2006], ["Sn", "2b", "1/3", "2/3", 0.7661]], "relaxed_in": "r²SCAN", "starting_structure": "a calculated one from the Materials Project"}, "values": {"sites": {"Sn": {"isomer_shift_mm_per_s": 1.79, "quadrupole_splitting_mm_per_s": -0.41, "Vzz_1e21_V_per_m2": 4.91, "asymmetry": 0.02, "Vzz_axis": "along c", "contact_hyperfine_field_T": null}}}, "ground_state": {"method": "r²SCAN", "program": "dft", "energy_above_hull_meV_per_atom": 0, "magnetic_order": "antiferromagnetic"}, "notes_on_the_results": {"notes": ["At Sn the calculation gives a contact hyperfine field of size 2.3 T.", "By Löwdin's projections, Sn's valence shell holds 1.39 s and 3.28 p electrons, of which the p orbital along the axis of Vzz holds 1.07 electrons, and the two across it 1.11 each on average. These counts move charge from anions to cations, so they compare only between sites with like neighbours, and to about 0.03 electron. In our tests an imbalance of under 0.2 electron followed the gradient poorly. In a few test crystals an s electron was worth about +3.6 mm/s of shift, and a p electron −0.4."]}, "run_times": {"this_property": ["r²SCAN single point with electric field gradients, 2 runs (12 atoms, spin-polarised): 2.0 min (320 k-points) and 4.4 min (648 k-points) on 16 vCPUs (AMD EPYC).", "r²SCAN single point (12 atoms, 504 k-points, spin-polarised): 4.0 min on 16 vCPUs (AMD EPYC).", "Together these used 2.8 vCPU-hours."]}}